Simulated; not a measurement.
{"formula": "Pd2PtAg2", "space_group": "R-3m", "property": "optical response and colour of a metal", "method": {"name": "r²SCAN", "program": "dft", "known_error": "In our tests on 21 metals, its reflectance near 633 nm missed the measured one by 4 percentage points in the median, but by 19 to 28 in copper, TiN and AuAl₂, and in an earlier test by 38 in VN."}, "notes": ["The spectrum is that of independent particles, without local fields or spin–orbit coupling. The free electrons' damping isn't calculated, but taken as 0.1 eV. The transitions between bands are smeared by 0.1 eV, and their lifetimes, which would smooth peaks and dips, are left out.", "A reflectance is a flat surface's at normal incidence, and the colour is that of its mirror reflection in daylight. They and ε are means over polarisations. The film is free-standing and has that mean ε, and the sunlight is AM1.5G. The sphere is far smaller than the wavelength, and a value for a range is a mean over photon energy.", "r²SCAN puts the filled d bands of Ag too high, so any transitions from them begin too low, in a true metal by some tenths of an eV. These are the figures of the magnetic order that is given, and can change much with that order. The plasma energy and colour can be far off if the moments are false.", "The lowest plasmon is taken as the first energy at which ε₁ rises through zero with an ε₂ under 2, or under 5 if that zero is sharp."], "caution": "The crystal's structure or ground state is in some doubt; see the notes after the results.", "values": {"unscreened_plasma_energy_of_free_electrons_eV": 6.1, "least_unscreened_plasma_energy_over_polarisations_eV": 5.34, "polarisation_of_plasmon_and_onset": "across c", "lowest_plasmon_eV": null, "interband_onset_eV": null, "reflectance_percent": {"450 nm": 62, "550 nm": 66, "633 nm": 71, "650 nm": 72}, "permittivity_at_633_nm": {"ε1": -14, "ε2": 16}, "interband_ε2": {"0.5 eV": 87, "0.75 eV": 61, "1 eV": 36, "1.25 eV": 32, "1.5 eV": 24, "2 eV": 15, "3 eV": 9.1, "5 eV": 4.1}, "plasmonic_quality_−ε1/ε2_at_633_nm": 0.88, "colour_CIELAB": {"L*": 85, "a*": 1, "b*": 4, "C*": 4}, "sunlight_absorbed_by_an_opaque_piece_percent": 27, "daylight_through_a_10_nm_film_percent": 26, "width_of_hyperbolic_range_eV": 0.0, "absorption_of_a_small_sphere_in_water_um2_per_um3": {"400 to 700 nm": 19, "700 to 1350 nm": 3.3}, "mean_interband_ε2_from_800_to_2500_nm": 45}, "structure": {"cell": {"a": 2.802, "c": 34.822}, "sites": [["Pd", "6c", 0, 0, 0.3987], ["Pt", "3a", 0, 0, 0], ["Ag", "6c", 0, 0, 0.2015]], "relaxed_in": "r²SCAN", "starting_structure": "a calculated one from the Alexandria database"}, "ground_state": {"method": "r²SCAN", "program": "dft", "energy_above_hull_meV_per_atom": 41, "magnetic_order": "ferromagnetic", "kind_of_order_is_decided_in_this_method": false}, "notes_on_the_results": {"notes": ["The free electrons' plasma energy is 6.10 eV (6.4 across c and 5.3 along c). The plasmon is given for light polarised across c, where the crystal conducts best. That polarisation's ε₁ first rises through zero at 6.75 eV, but with an ε₂ of 3.1 that is too damped to count as a plasmon. With such a loss a zero counts only if its width is under a fifth of its energy, and this one's width is more than that energy. That polarisation has no plasmon up to 24 eV.", "For light polarised across c, the ε₂ of the transitions between bands is already over 1 at 0.3 eV, the lowest energy that is looked at, so no onset is given.", "The absorption of a small sphere of it in water has no strong, clear peak between 0.5 and 5 eV, but rises to 111 μm² per μm³ by 5 eV. The sphere's plasmon needs ε₁ near −3.5 and a small ε₂.", "From 7.05 eV to 7.53 eV, ε₁ is negative for one polarisation and positive for another, and that is the widest of several such stretches. But to count as hyperbolic it has to be larger in size than ε₂ in both, and no such range is 0.05 eV wide. Within that stretch it comes nearest at 7.41 eV, where ε is −0.11 + 2.7i across c and 0.10 + 2.6i along c.", "The remaining notes are on the crystal's structure and ground state.", "The magnetic order is undecided, since the lowest states are too close to rank with confidence. DFT often gives a metal weak moments that the real one lacks, so this one's may not be real.", "Spin–orbit coupling takes the ground state's density of states at the Fermi level from 0.74 to 0.91 per eV per atom. So large a change may come from a sharp peak, and is then unreliable.", "Spin–orbit coupling takes the ground state's largest spin moment from 0.32 to 0.19 μB."]}, "run_times": {"this_property": ["r²SCAN single point with independent-particle optics (5 atoms, 1,352 k-points, 90 bands, k·p interpolation between the k-points, spin-polarised): 2.6 min on 4 vCPUs (AMD EPYC)."]}}